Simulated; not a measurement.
{"reaction": "[Mg(C₄H₄O₆)(H₂O)₅] ⇌ [Mg(C₄H₃O₆)(H₂O)₄]⁻ + H₂O + H⁺", "what": "Loss of a proton from Mg(II) with 1 × L-tartrate, at a net charge of 0", "ligand": {"name": "L-tartrate", "as_a_neutral_molecule": "C₄H₆O₆", "SMILES_without_its_movable_protons,_and_with_its_donors_numbered": "[O-:2]C(=[O:3])[C@H]([O-:1])[C@@H]([O-:6])C([O-:4])=[O:5]"}, "about": "An equilibrium in water at 25 °C and infinite dilution, of the sort that decides what wet etches, cleans and polishes dissolve and keep in solution. A complex here has one central atom, and is given in its lowest form found, with whatever number of bound waters that has. Ions and ligands are crossed to fill series, so many of these species would really precipitate, polymerise or react further, or form too slowly to be seen, and none of that is considered.", "series": ["Loss of a proton from M(II) with 1 × L-tartrate, at a net charge of 0", "Loss of a proton from Mg(II) with 1 × L, at a net charge of 0", "Loss of a proton from Mg(II) with n × L-tartrate, at a net charge of +2 − 2n", "Loss of a proton from Mg(II) with 1 × L-tartrate, at a net charge of q"], "method": {"solvent": "There are two models of the water, both inside a continuum. The fuller one gives each solute 12 explicit outer waters, beyond any that are bound to its centre. The other has no outer waters. The continuum has no hydrogen bonds, and hydrates small or highly charged ions too weakly, so without outer waters a reaction that neutralises charge is often too favourable by many powers of ten.", "structures": "The learned potential OrbMol-v2, with a cheap continuum and corrections from DFT, searched the number of bound waters, the donors, the protons' places, the shape and the conformation. The lowest forms were then relaxed in B3LYP-D4 by PySCF, in C-PCM water with SMD's radii, with def2-SVP on H to F, def2-TZVP on heavier atoms (less the main groups' f functions), and diffuse functions on N, chalcogens and halogens. They were ranked by their free energy in ωB97M-V, the main method, less 8 kJ/mol for each bound water, which is our estimate of its gain from outer waters. The lowest was given outer waters, as were any close second and any likely form with one or two more bound waters, which may last only among outer ones. The lowest of those was then taken, by that method and the potential's vibrations, or by DFT's own where those were in doubt. It's used in every method. The model with no outer waters uses the form from which that cluster was begun, which needn't be its own lowest. Except under its clusters, a species is described below as it is with no outer waters.", "outer_waters": "The learned potential searched about 250 arrangements of the outer waters on that form, and B3LYP-D4 relaxed the whole of the likeliest cluster in which the solute keeps its protons and ligands. Its vibrations are from one-sided differences of DFT's forces, less the potential's estimate of their anharmonic error. A solute X has the chemical potential of X(H₂O)₁₂, less that of (H₂O)₁₂ at a twelfth of the liquid's concentration. One minimum so stands for the liquid's many arrangements. Bound waters may come off as it relaxes, which leaves more than 12 outer ones, and those further ones are subtracted at water's own chemical potential. The solute's conformation isn't searched again among the waters, so it may keep an inner hydrogen bond that they would really open. A free ligand, or an ion with only water's ligands, usually has the mean of two or three independent searches. Any CCSD(T) value with outer waters is ωB97M-V's, plus what CCSD(T) changes in the reaction without them, in which each proton is for this counted as H₃O⁺ less H₂O. There is none if a species has another form among the waters.", "free_energies": "All methods share the terms for nuclear motion: a rigid rotor with B3LYP-D4's unscaled harmonic vibrations, from differences of its forces, with Grimme's free-rotor entropy for modes under about 100 cm⁻¹. Small imaginary wavenumbers, which waters' nearly free turns often give, count as real. The terms include the spin's multiplicity and the symmetry number, which for a complex and its clusters is that of its donors on the nearest ideal polyhedron, halved if it's chiral and its ligand isn't. A linear complex has the whole molecule's, if that is larger. Other forms, conformers and orbital degeneracy aren't counted. Solutes are at 1 mol/L, and water is the pure liquid.", "energies": "Final energies are single points by PySCF, in the def2-TZVPD basis with density fitting, in SMD's continuum of water at 25 °C, with SMD18's radii for Br and I and at least 2 Å for each metal. Elements past Kr have def2's scalar-relativistic core potentials, and there is no other relativity, no spin–orbit coupling and no counterpoise correction. The second continuum is C-PCM, with 1.2 times the van der Waals radii (1.32 Å for H, and at least 2.4 Å for metals) and no surface tensions. The values in a vacuum are on the same structures. There most ions with two or more negative charges don't bind their last electrons, which only the basis holds in.", "water": "With outer waters, a water molecule's chemical potential is the step from (H₂O)₁₂ to (H₂O)₁₃, by the means of about 16 searches of each. Without them, it's that of one molecule in the continuum, at 55.34 mol/L.", "protons": "With outer waters, the proton's chemical potential is calculated, as the step from (H₂O)₁₂ to H⁺(H₂O)₁₂. Without them it isn't calculated: its hydration free energy is −1112.5 kJ/mol, which Tissandier and colleagues derived from measurements (as given by Kelly, Cramer and Truhlar, J. Phys. Chem. B 111, 408).", "properties": "Charges, spins and Wiberg's bond orders are of ωB97M-V's orbitals in SMD, in intrinsic atomic orbitals that are built on the free atoms' Hartree–Fock orbitals. The frontier levels are that calculation's too, where the lowest empty one is often a diffuse state, and the dipole is about the centre of mass.", "tests": "Of 464 species that were searched again with twice the starts, 13 came out over 14 kJ/mol lower with outer waters, which is 2.5 powers of ten in a constant, and 13 as much higher. The largest fall was 25 kJ/mol. Of 925 searches of outer waters on ions that had several, 1 ended over 25 kJ/mol above their middle one, or the lower of two. Such a stray is left out, but wouldn't be noticed in a complex with a ligand, which nearly always has only one. In 189 reactions with no outer waters, ωB97M-V/def2-QZVPPD was 2.9 kJ/mol from the main method on average (4.2% of their free energies' mean size). In 189 reactions with no outer waters, ωB97M-V by Psi4 was 0.9 kJ/mol from the main method on average (1.3% of their free energies' mean size).", "runs": "The runs below include those on rival forms, whose warnings needn't apply to the forms that are used."}, "results": [{"model": "with 12 outer waters", "equation": "[Mg(C₄H₄O₆)(H₂O)₅] ⇌ [Mg(C₄H₃O₆)(H₂O)₄]⁻ + H₂O + H⁺", "known_error": "Against 183 pKa values of complexes and oxoacids that were measured, or follow from measured constants, ωB97M-V's values with 12 outer waters were 1.6 powers of ten off on average (26% of their mean size), with a mean error of −0.3. The other methods' average misses were: PBE0-D3(BJ) 2.2, r²SCAN-D4 2.6, CCSD(T) 2.1 (on 81). Between like-charged cases that differ only in the ion or the ligand, the 1548 changes were off by 55% of their measured mean size, and 90% of the 1221 of a power of ten or more had the right sign. Within one oxidation state, the 563 changes were off by 80% of their measured mean size, and 85% of the 362 of a power of ten or more had the right sign. The check of ωB97M-V, whose marks were 2 powers of ten, 50% and 85%, was missed. For the 50 with this case's charges, the mean error was −1.0, with a standard deviation of 2.2. For the 5 with this ion, the mean error was −1.9, with a standard deviation of 2.0. For the 9 with this ligand, the mean error was −1.7, with a standard deviation of 3.1.", "scatter": "Independent searches of one solute's outer waters scatter by about 6 kJ/mol, which here is a standard deviation of about 1.4 in the value.", "pKa": {"ωB97M-V": 10.1, "PBE0-D3(BJ)": 8.2, "r²SCAN-D4": 8.3}, "agreement": "The 3 methods agree in sign, and span 1.9, or 19% of ωB97M-V's value. They share the structures and the model of the water, whose errors aren't in that spread."}, {"model": "with no outer waters", "equation": "[Mg(C₄H₄O₆)(H₂O)₅] ⇌ [Mg(C₄H₃O₆)(H₂O)₄]⁻ + H₂O + H⁺", "known_error": "Against 184 pKa values of complexes and oxoacids that were measured, or follow from measured constants, ωB97M-V's values with no outer waters were 3.7 powers of ten off on average (61% of their mean size), with a mean error of −1.6. The other methods' average misses were: PBE0-D3(BJ) 3.7, r²SCAN-D4 3.6, LC-ωPBE-D3(BJ) 3.8, CCSD(T) 4.3 (on 98). Between like-charged cases that differ only in the ion or the ligand, the 1583 changes were off by 91% of their measured mean size, and 87% of the 1256 of a power of ten or more had the right sign. Within one oxidation state, the 564 changes were off by 118% of their measured mean size, and 85% of the 363 of a power of ten or more had the right sign. The check of ωB97M-V, whose marks were 2 powers of ten, 50% and 85%, was missed. For the 51 with this case's charges, the mean error was −1.4, with a standard deviation of 3.9. For the 5 with this ion, the mean error was −0.4, with a standard deviation of 2.3. For the 9 with this ligand, the mean error was −3.4, with a standard deviation of 1.5.", "pKa": {"ωB97M-V": 14.3, "PBE0-D3(BJ)": 16.6, "r²SCAN-D4": 16.0, "LC-ωPBE-D3(BJ)": 16.0}, "agreement": "The 4 methods agree in sign, and span 2.3, or 16% of ωB97M-V's value. They share the structures and the model of the water, whose errors aren't in that spread.", "in_another_continuum": {"ωB97M-V in C-PCM": 18.1}}], "free_energy's_parts_kJ_per_mol": {"ωB97M-V energy in a vacuum": 1612.7, "ωB97M-V SMD solvation": -331.4, "the protons' cited hydration": -1112.5, "B3LYP-D4 nuclear motion, with spin and symmetry": -87.0, "total with no outer waters": 81.7, "ωB97M-V change to the model with outer waters": -24.2, "total with 12 outer waters": 57.5}, "species": [{"species": "[Mg(C₄H₄O₆)(H₂O)₅]", "spin": "singlet", "coordination_number": 6, "shape": "octahedral", "opposite_each_other": ["H₂O and H₂O", "H₂O and H₂O", "H₂O and carboxyl O of C₄H₄O₆"], "bonds_to_the_centre": [{"donor": "carboxyl O of C₄H₄O₆", "B3LYP-D4_lengths_Å": [2.055], "ωB97M-V_bond_orders": [0.11]}, {"donor": "H₂O", "B3LYP-D4_lengths_Å": [2.085, 2.095, 2.097, 2.101, 2.104], "ωB97M-V_bond_orders": [0.09, 0.09, 0.09, 0.09, 0.09]}], "ωB97M-V_charges_e": {"Mg": 1.65, "C₄H₄O₆": -1.68, "H₂O, on average": 0.01}, "the_ligands'_movable_protons_are_on": {"alcohol O": 2}, "most_positive_proton": {"on": "O", "ωB97M-V_charge_e": 0.434, "B3LYP-D4_bond_length_Å": 0.97}, "ωB97M-V_levels_eV": {"highest filled": -9.786, "lowest empty": 0.511}, "ωB97M-V_dipole_D": 24.01, "ωB97M-V_SMD_solvation_energy_kJ_per_mol": -262.8, "B3LYP-D4_zero_point_energy_kJ_per_mol": 564.2, "symmetry_number": 4, "searched": {"relaxations by the learned potential": 792, "constitutions ranked by DFT": 87, "forms that DFT began to relax": 15}, "other_forms": [{"form": "[Mg(C₄H₄O₆)(H₂O)₃]", "spin": "singlet", "shape": "octahedral", "donors": {"carboxyl O of C₄H₄O₆": 2, "alcohol OH of C₄H₄O₆": 1, "H₂O": 3}, "the_ligands'_movable_protons_are_on": {"alcohol O, bound to the centre": 1, "alcohol O": 1}, "free_energy_above_it_with_no_outer_waters_kJ_per_mol": {"ωB97M-V": -9.5, "PBE0-D3(BJ)": -6.4, "r²SCAN-D4": 1.0, "LC-ωPBE-D3(BJ)": -16.9}}, {"form": "[Mg(C₄H₄O₆)(H₂O)₄]", "spin": "singlet", "shape": "octahedral", "donors": {"carboxyl O of C₄H₄O₆": 1, "alcohol OH of C₄H₄O₆": 1, "H₂O": 4}, "the_ligands'_movable_protons_are_on": {"alcohol O, bound to the centre": 1, "alcohol O": 1}, "free_energy_above_it_with_no_outer_waters_kJ_per_mol": {"ωB97M-V": 1.8, "PBE0-D3(BJ)": 2.0, "r²SCAN-D4": 7.7, "LC-ωPBE-D3(BJ)": -4.5}}], "B3LYP-D4_harmonic_wavenumbers_cm⁻¹": "45 62 66 72 83 94 114 125 130 139 142 153 167 169 180 194 212 214 243 250 259 262 272 296 312 315 323 332 355 369 376 396 401 416 427 434 487 491 539 545 554 574 580 623 672 771 790 810 824 856 903 963 1046 1088 1121 1184 1240 1308 1334 1352 1354 1444 1472 1577 1578 1581 1588 1609 1618 1622 3016 3036 3267 3273 3332 3602 3657 3763 3765 3812 3812 3814 3838 3840", "B3LYP-D4_atoms_Å": "Mg 0.000 0.000 0.000; O 1.186 3.346 1.524; C 0.160 3.743 0.905; O 0.054 3.868 -0.342; C -1.075 4.079 1.763; O -0.823 3.758 3.119; C -2.367 3.379 1.268; O -3.121 4.249 0.444; C -2.115 2.049 0.545; O -1.226 1.288 1.029; O -2.810 1.799 -0.470; H -1.258 5.164 1.665; H -2.942 3.130 2.179; O 1.559 0.677 1.208; O -1.692 -0.562 -1.112; O 1.221 -1.311 -1.090; O 0.518 1.451 -1.434; O -0.373 -1.557 1.350; H 1.525 1.659 1.342; H 0.108 3.457 3.137; H -3.471 3.696 -0.279; H 2.464 0.480 0.922; H -1.594 -0.759 -2.056; H -2.267 0.247 -1.048; H 1.943 -0.956 -1.632; H 1.572 -2.114 -0.674; H 0.409 2.388 -1.119; H 0.059 1.406 -2.286; H -0.810 -2.366 1.040; H 0.325 -1.852 1.956", "forms_compared_with_outer_waters": {"about": "Each is from its own search, and as DFT left it. Their free energies are by ωB97M-V and the learned potential's vibrations, and are unsure by about 10 kJ/mol. ", "forms": [{"form": "[Mg(C₄H₄O₆)(H₂O)₅]", "spin": "singlet", "shape": "octahedral", "donors": {"carboxyl O of C₄H₄O₆": 1, "H₂O": 5}, "the_ligands'_movable_protons_are_on": {"alcohol O": 2}, "free_energy_kJ_per_mol": 0}, {"form": "[Mg(C₄H₄O₆)(H₂O)₃]", "spin": "singlet", "shape": "octahedral", "donors": {"carboxyl O of C₄H₄O₆": 2, "alcohol OH of C₄H₄O₆": 1, "H₂O": 3}, "the_ligands'_movable_protons_are_on": {"alcohol O, bound to the centre": 1, "alcohol O": 1}, "free_energy_kJ_per_mol": 14}]}, "its_clusters_with_outer_waters": [{"hydrogen_bonds_given_to_the_outer_waters": 6, "hydrogen_bonds_taken_from_them": 9, "ωB97M-V_charge_on_them_e": -0.07, "B3LYP-D4_bonds_to_the_centre_Å": {"carboxyl O of C₄H₄O₆": [2.079], "H₂O": [2.062, 2.092, 2.103, 2.106, 2.118]}, "ωB97M-V_chemical_potential_less_that_with_no_outer_waters_kJ_per_mol": -17.2}], "the_first_cluster's_B3LYP-D4_atoms_Å": "Mg 0.000 0.000 0.000; O 1.363 3.614 1.184; C 0.251 3.908 0.674; O -0.005 3.916 -0.563; C -0.874 4.295 1.650; O -0.401 4.199 2.983; C -2.188 3.484 1.477; O -3.192 4.277 0.871; C -2.029 2.157 0.721; O -1.080 1.400 1.094; O -2.848 1.894 -0.187; H -1.136 5.343 1.422; H -2.502 3.209 2.500; O 1.732 0.796 0.861; O -1.850 -0.565 -0.862; O 1.036 -1.376 -1.212; O 0.266 1.387 -1.558; O -0.088 -1.458 1.455; H 1.635 1.747 1.074; H 0.560 4.036 2.902; H -3.658 3.692 0.244; H 2.581 0.745 0.361; H -1.822 -0.725 -1.843; H -2.392 0.253 -0.739; H 1.663 -0.977 -1.856; H 1.521 -2.088 -0.768; H 0.280 2.320 -1.242; H -0.295 1.406 -2.367; H -0.963 -1.900 1.533; H 0.236 -1.265 2.372; O -2.664 -2.381 1.064; H -2.746 -3.291 0.741; H -2.524 -1.831 0.259; O 4.049 1.029 -0.621; H 3.987 2.025 -0.588; H 4.933 0.798 -0.298; O -0.727 1.390 3.812; H -0.547 2.342 3.916; H -0.852 1.315 2.837; O -2.785 6.326 -1.034; H -2.586 5.676 -1.734; H -2.878 5.747 -0.249; O 2.485 0.434 -2.814; H 3.232 0.592 -2.194; H 1.733 0.883 -2.358; O 0.828 -0.823 3.945; H 1.774 -0.621 3.887; H 0.378 0.056 4.012; O -2.071 3.828 -2.377; H -1.348 3.910 -1.712; H -2.719 3.275 -1.907; O 3.574 3.667 -0.498; H 2.817 3.650 0.135; H 3.145 3.945 -1.339; O 1.906 4.471 -2.585; H 1.801 3.791 -3.285; H 1.198 4.286 -1.932; O -1.004 1.828 -3.979; H -1.407 2.615 -3.539; H -0.124 2.111 -4.313; O -1.741 -0.802 -3.556; H -1.468 0.117 -3.784; H -1.003 -1.362 -3.841; O 1.659 2.457 -4.546; H 2.137 1.711 -4.117; H 2.070 2.577 -5.416"}, {"species": "[Mg(C₄H₃O₆)(H₂O)₄]⁻", "spin": "singlet", "coordination_number": 6, "shape": "octahedral", "opposite_each_other": ["H₂O and H₂O", "H₂O and alcohol O of C₄H₃O₆", "H₂O and alcohol OH of C₄H₃O₆"], "bonds_to_the_centre": [{"donor": "alcohol O of C₄H₃O₆", "B3LYP-D4_lengths_Å": [1.986], "ωB97M-V_bond_orders": [0.13]}, {"donor": "alcohol OH of C₄H₃O₆", "B3LYP-D4_lengths_Å": [2.16], "ωB97M-V_bond_orders": [0.08]}, {"donor": "H₂O", "B3LYP-D4_lengths_Å": [2.085, 2.09, 2.101, 2.115], "ωB97M-V_bond_orders": [0.09, 0.09, 0.09, 0.09]}], "ωB97M-V_charges_e": {"Mg": 1.64, "C₄H₃O₆": -2.62, "H₂O, on average": -0.01}, "the_ligands'_movable_protons_are_on": {"alcohol O, bound to the centre": 1}, "most_positive_proton": {"on": "O", "ωB97M-V_charge_e": 0.432, "B3LYP-D4_bond_length_Å": 0.97}, "ωB97M-V_levels_eV": {"highest filled": -8.639, "lowest empty": 0.564}, "ωB97M-V_dipole_D": 32.28, "ωB97M-V_SMD_solvation_energy_kJ_per_mol": -563.5, "B3LYP-D4_zero_point_energy_kJ_per_mol": 466.2, "symmetry_number": 1, "searched": {"relaxations by the learned potential": 264, "constitutions ranked by DFT": 32, "forms that DFT began to relax": 9}, "other_forms": [{"form": "[Mg(C₄H₄O₆)(OH)(H₂O)₂]⁻", "spin": "singlet", "shape": "octahedral", "donors": {"carboxyl O of C₄H₄O₆": 2, "alcohol OH of C₄H₄O₆": 1, "H₂O": 2, "OH": 1}, "the_ligands'_movable_protons_are_on": {"alcohol O, bound to the centre": 1, "alcohol O": 1}, "free_energy_above_it_with_no_outer_waters_kJ_per_mol": {"ωB97M-V": -10.3, "PBE0-D3(BJ)": -6.1, "r²SCAN-D4": -3.4, "LC-ωPBE-D3(BJ)": -11.3}}, {"form": "[Mg(C₄H₃O₆)(H₂O)₃]⁻", "spin": "singlet", "shape": "octahedral", "donors": {"carboxyl O of C₄H₃O₆": 1, "alcohol O of C₄H₃O₆": 1, "alcohol OH of C₄H₃O₆": 1, "H₂O": 3}, "the_ligands'_movable_protons_are_on": {"alcohol O, bound to the centre": 1}, "free_energy_above_it_with_no_outer_waters_kJ_per_mol": {"ωB97M-V": -10.0, "PBE0-D3(BJ)": -4.8, "r²SCAN-D4": -3.2, "LC-ωPBE-D3(BJ)": -10.8}}], "B3LYP-D4_harmonic_wavenumbers_cm⁻¹": "40i 44 54 68 87 101 118 129 140 146 158 164 196 204 215 231 243 246 254 259 272 313 333 346 356 356 372 397 413 452 479 492 513 536 593 618 635 650 715 797 832 908 922 923 991 996 1078 1123 1207 1263 1325 1336 1350 1407 1433 1560 1569 1575 1586 1590 1634 2868 2974 3024 3087 3766 3769 3787 3817 3822 3841 3844", "B3LYP-D4_atoms_Å": "Mg 0.000 0.000 0.000; O -4.773 0.357 0.929; C -3.670 0.379 0.326; O -3.487 -0.105 -0.835; C -2.475 1.057 1.067; O -1.398 1.384 0.272; C -2.028 0.118 2.233; O -1.147 -0.837 1.627; C -1.374 0.913 3.380; O -0.116 0.862 3.533; O -2.159 1.570 4.104; H -2.932 1.943 1.551; H -2.899 -0.400 2.662; O 1.070 1.003 -1.505; O 1.360 0.784 1.380; O 1.172 -1.760 -0.009; O -1.125 -0.923 -1.493; H -0.770 -1.427 2.297; H 1.966 1.331 -1.332; H 1.089 0.643 -2.405; H 0.863 0.787 2.255; H 2.200 0.333 1.543; H 1.229 -2.306 -0.809; H 2.066 -1.758 0.369; H -1.164 -1.889 -1.543; H -2.065 -0.609 -1.279", "forms_compared_with_outer_waters": {"about": "Each is from its own search, and as DFT left it. Their free energies are by ωB97M-V and the learned potential's vibrations, and are unsure by about 10 kJ/mol. ", "forms": [{"form": "[Mg(C₄H₃O₆)(H₂O)₄]⁻", "spin": "singlet", "shape": "octahedral", "donors": {"alcohol O of C₄H₃O₆": 1, "alcohol OH of C₄H₃O₆": 1, "H₂O": 4}, "the_ligands'_movable_protons_are_on": {"alcohol O, bound to the centre": 1}, "free_energy_kJ_per_mol": 0}, {"form": "[Mg(C₄H₃O₆)(H₂O)₃]⁻", "spin": "singlet", "shape": "octahedral", "donors": {"carboxyl O of C₄H₃O₆": 1, "alcohol O of C₄H₃O₆": 1, "alcohol OH of C₄H₃O₆": 1, "H₂O": 3}, "the_ligands'_movable_protons_are_on": {"alcohol O, bound to the centre": 1}, "free_energy_kJ_per_mol": 7}, {"form": "[Mg(C₄H₄O₆)(OH)(H₂O)₂]⁻", "spin": "singlet", "shape": "octahedral", "donors": {"carboxyl O of C₄H₄O₆": 2, "alcohol OH of C₄H₄O₆": 1, "H₂O": 2, "OH": 1}, "the_ligands'_movable_protons_are_on": {"alcohol O, bound to the centre": 1, "alcohol O": 1}, "free_energy_kJ_per_mol": 18}]}, "its_clusters_with_outer_waters": [{"hydrogen_bonds_given_to_the_outer_waters": 6, "hydrogen_bonds_taken_from_them": 8, "ωB97M-V_charge_on_them_e": -0.24, "B3LYP-D4_bonds_to_the_centre_Å": {"alcohol O of C₄H₃O₆": [2.034], "alcohol OH of C₄H₃O₆": [2.135], "H₂O": [2.076, 2.1, 2.107, 2.124]}, "ωB97M-V_chemical_potential_less_that_with_no_outer_waters_kJ_per_mol": -57.5}], "the_first_cluster's_B3LYP-D4_atoms_Å": "Mg 0.000 0.000 0.000; O -4.764 1.320 0.487; C -3.632 1.021 0.025; O -3.463 0.314 -1.016; C -2.396 1.513 0.824; O -1.224 1.622 0.087; C -2.191 0.522 2.013; O -1.419 -0.553 1.496; C -1.560 1.229 3.227; O -0.380 0.928 3.584; O -2.286 2.072 3.810; H -2.694 2.484 1.255; H -3.168 0.151 2.361; O 1.461 0.742 -1.273; O 1.335 0.468 1.562; O 0.678 -2.005 0.178; O -1.101 -0.657 -1.664; H -1.153 -1.178 2.213; H 1.985 1.462 -0.856; H 1.144 1.105 -2.141; H 0.783 0.653 2.363; H 1.866 1.274 1.387; H 0.036 -2.648 -0.202; H 1.543 -2.234 -0.194; H -1.231 -1.626 -1.668; H -2.003 -0.264 -1.480; O -1.422 -3.370 -0.948; H -2.352 -3.126 -0.703; H -1.482 -4.150 -1.519; O -3.872 -2.371 -0.302; H -4.636 -2.736 -0.773; H -3.811 -1.435 -0.599; O 0.492 1.836 -3.557; H 0.189 1.151 -4.172; H -0.337 2.199 -3.143; O 0.131 3.850 0.593; H -0.002 4.133 1.526; H -0.406 3.012 0.464; O -0.453 -1.903 3.668; H -0.187 -0.989 3.894; H 0.374 -2.354 3.436; O -4.895 2.505 2.966; H -3.981 2.352 3.302; H -4.880 2.097 2.064; O 2.504 2.674 0.396; H 1.680 3.238 0.475; H 3.265 3.269 0.465; O -0.124 4.767 3.209; H 0.350 4.150 3.817; H 0.339 5.613 3.296; O 1.011 2.865 4.848; H 1.958 2.683 4.757; H 0.543 2.096 4.428; O -1.638 2.810 -2.212; H -1.498 2.344 -1.325; H -2.469 2.447 -2.552; O -1.522 3.116 6.246; H -1.818 2.741 5.382; H -0.557 3.174 6.129; O -5.162 5.211 2.687; H -5.927 5.453 3.229; H -5.080 4.229 2.793"}], "run_times": ["a search by a learned potential (OrbMol-v2, with a cheap continuum), with single points by B3LYP-D4 in C-PCM water in PySCF (30 atoms): 479 s on 16 vCPUs (AMD EPYC).", "relaxation of the likeliest forms by B3LYP-D4 in C-PCM water, in PySCF, 3 runs (29 to 30 atoms): 170 to 782 s each on 16 vCPUs (AMD EPYC).", "a search by a learned potential (OrbMol-v2, with a cheap continuum), with single points and forces by B3LYP-D4 in C-PCM water in PySCF, 3 runs (29 to 30 atoms): 705 to 805 s each on 16 vCPUs (AMD EPYC, Intel Xeon).", "relaxation of the likeliest forms by B3LYP-D4 in C-PCM water, in PySCF (27 atoms): 797 s on 8 vCPUs (Intel Xeon).", "a search by a learned potential (OrbMol-v2, with a cheap continuum), with single points by B3LYP-D4 in C-PCM water in PySCF (3 atoms): 18 s on 8 vCPUs (AMD EPYC).", "relaxation of the likeliest forms by B3LYP-D4 in C-PCM water, in PySCF (3 atoms): 17 s on 4 vCPUs (AMD EPYC).", "vibrations by B3LYP-D4 in C-PCM water, in PySCF (3 atoms): 5 s on 4 vCPUs (AMD EPYC).", "def2-TZVPD single points in PySCF, in four functionals in SMD water, and in ωB97M-V also in C-PCM and a vacuum, 5 runs (3 to 24 atoms): 11 to 1,185 s each on 4 vCPUs (AMD EPYC).", "def2-TZVPD single points in PySCF, in four functionals in SMD water, and in ωB97M-V also in C-PCM and a vacuum, 9 runs (26 to 30 atoms): 649 to 1,088 s each on 8 vCPUs (AMD EPYC).", "vibrations by B3LYP-D4 in C-PCM water, in PySCF, 6 runs (23 to 30 atoms): 543 to 1,747 s each on 16 vCPUs (AMD EPYC, Intel Xeon).", "a search of outer waters by a learned potential (OrbMol-v2, with a cheap continuum), 5 runs (59 to 66 atoms): 733 to 1,649 s each on 32 vCPUs (AMD EPYC, Intel Xeon).", "relaxation with outer waters by B3LYP-D4 in C-PCM water, in PySCF, 2 runs (62 to 66 atoms): 1,256 to 2,782 s each on 32 vCPUs (AMD EPYC, Intel Xeon).", "def2-TZVPD single points in PySCF, in three functionals in SMD water, 5 runs (59 to 66 atoms): 929 to 1,513 s each on 32 vCPUs (AMD EPYC, Intel Xeon).", "relaxation with outer waters by B3LYP-D4 in C-PCM water, in PySCF, 3 runs (59 to 60 atoms): 796 to 1,081 s each on 16 vCPUs (AMD EPYC, Intel Xeon).", "vibrations with outer waters by B3LYP-D4 in C-PCM water, in PySCF, 8 runs (62 to 66 atoms): 2,858 to 3,887 s each on 32 vCPUs (AMD EPYC, Intel Xeon)."]}